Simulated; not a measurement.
{"formula": "SrClF", "space_group": "P4/nmm", "property": "shifts of the vibrations at Γ with pressure", "method": {"name": "harmonic modes at Γ, from force constants by perturbation theory in r²SCAN, in cells with 2% less and more volume, with the shape and atoms relaxed", "program": "Our DFT code, with our own scripts for the modes and their slopes", "known_error": "In our tests on 14 insulators without moments, half of 62 measured slopes, all under 10 cm⁻¹ per GPa, were met within 0.4, and nine in ten within 1.1."}, "notes": ["A Grüneisen parameter is −d ln ν/d ln V, and a slope is that times the frequency over the bulk modulus, both at zero pressure and 0 K.", "In our tests, two codes' Grüneisen parameters differed by up to 0.15 for lines above 170 cm⁻¹, and mostly by up to 0.4 for those from 90 to 150, and none under 90 was compared. For a line near 90 cm⁻¹ that pressure softens fast, they were −5.9 and −4.4.", "Polar modes are taken at their transverse frequencies.", "The remaining notes are on the crystal's structure and ground state.", "The gap of a halide in r²SCAN is typically 25 to 35% too narrow, by our tests."], "structure": {"origin_choice": 2, "cell": {"a": 4.124, "c": 6.98}, "sites": [["Sr", "2c", 0.25, 0.25, 0.2002], ["Cl", "2c", 0.25, 0.25, 0.6453], ["F", "2a", 0.75, 0.25, 0]], "relaxed_in": "r²SCAN", "starting_structure": "a measured one from the Crystallography Open Database"}, "values": {"highest_mode_slope_cm-1_per_GPa": 6.0, "highest_mode_gruneisen_parameter": 1.03, "least_gruneisen_parameter_of_modes_from_50_cm-1": 0.9, "modes": [{"frequency_cm-1": 107, "symmetry": "Eg", "allowed_in": "Raman", "gruneisen_parameter": 0.9, "slope_cm-1_per_GPa": 1.9, "kinetic_energy_and_motion": "Sr 89%"}, {"frequency_cm-1": 133, "symmetry": "Eu", "allowed_in": "infrared", "gruneisen_parameter": 2.8, "slope_cm-1_per_GPa": 6.8, "kinetic_energy_and_motion": "Cl 75%, Sr 23%"}, {"frequency_cm-1": 145, "symmetry": "A2u", "allowed_in": "infrared", "gruneisen_parameter": 3.4, "slope_cm-1_per_GPa": 9.1, "kinetic_energy_and_motion": "Cl 66%, Sr 33%"}, {"frequency_cm-1": 162, "symmetry": "A1g", "allowed_in": "Raman", "gruneisen_parameter": 2.6, "slope_cm-1_per_GPa": 7.8, "kinetic_energy_and_motion": "Sr 72%, Cl 28%"}, {"frequency_cm-1": 165, "symmetry": "Eg", "allowed_in": "Raman", "gruneisen_parameter": 2.4, "slope_cm-1_per_GPa": 7.2, "kinetic_energy_and_motion": "Cl 90%"}, {"frequency_cm-1": 194, "symmetry": "A1g", "allowed_in": "Raman", "gruneisen_parameter": 1.03, "slope_cm-1_per_GPa": 3.7, "kinetic_energy_and_motion": "Cl 72%, Sr 28%"}, {"frequency_cm-1": 230, "symmetry": "Eu", "allowed_in": "infrared", "gruneisen_parameter": 1.63, "slope_cm-1_per_GPa": 6.9, "kinetic_energy_and_motion": "F 85%; stretches Sr–F"}, {"frequency_cm-1": 242, "symmetry": "B1g", "allowed_in": "Raman", "gruneisen_parameter": 1.36, "slope_cm-1_per_GPa": 6.1, "kinetic_energy_and_motion": "F 100%; stretches Sr–F"}, {"frequency_cm-1": 295, "symmetry": "Eg", "allowed_in": "Raman", "gruneisen_parameter": 1.3, "slope_cm-1_per_GPa": 7.1, "kinetic_energy_and_motion": "F 97%; stretches Sr–F"}, {"frequency_cm-1": 314, "symmetry": "A2u", "allowed_in": "infrared", "gruneisen_parameter": 1.03, "slope_cm-1_per_GPa": 6.0, "kinetic_energy_and_motion": "F 85%; stretches Sr–F"}], "bulk_modulus_GPa": 54, "percent_change_of_axes_for_1_percent_of_volume": {"a": 0.31, "c": 0.38}}, "measured": ["Measured: bulk modulus 61 GPa.", "Measured: bulk modulus 53.7 GPa."], "ground_state": {"method": "r²SCAN", "program": "our DFT code", "energy_above_hull_meV_per_atom": 0, "magnetic_order": "none"}, "repeats": [{"of": "the vibrations' shifts with pressure", "report": ["The three cells' force constants were calculated again, by displacements in VASP with r²SCAN, which gives a Grüneisen parameter of 0.96 at 107 cm⁻¹, 1.32 at 295 cm⁻¹ and 1.04 at 314 cm⁻¹. The strained cells and the bulk modulus are the first calculation's, and weren't repeated."]}], "notes_on_the_results": {"notes": ["A separate calculation of its harmonic spectrum, by frozen waves, found no imaginary mode at its own wavevectors."]}, "run_times": {"this_property": ["Our DFT code, r²SCAN relaxation in a fixed cell, 5 runs (6 atoms, 384 k-points): from 11 s (2 steps) to 31 s (4 steps) on 4 vCPUs (AMD EPYC), summing to 87 s.", "Our DFT code, r²SCAN DFPT Γ-point phonons with their ground state, 3 runs (6 atoms, 72 k-points): 26 to 27 s each on 4 vCPUs (Intel Xeon), summing to 80 s.", "Together these used 11 vCPU-minutes."]}}